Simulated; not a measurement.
{"title": "The resistivity that dilute Cl adds to OsSi (CsCl type)", "method": "Plane-wave PAW DFT in our DFT code, at 570 eV with a Fermi–Dirac smearing of 0.1 eV. In a small cell of 64 sites, r²SCAN relaxed each defect from one or more shaken starts with no symmetry, and the lowest end was searched for lower electronic and magnetic states in each functional but LAK, which is run without spin, and only where r²SCAN finds no moment. A moment that gains under 0.01 eV is dropped. That form, and up to two within 0.2 eV of it, were then relaxed with their symmetry held in a large cell of 216 sites at the crystal's own lattice, which chose between them. The resistivity is that of a lone defect in the infinite metal, to all orders in the large cell's self-consistent potential (on 3×3×3 k-points), and is averaged over its equivalent sites and orientations. One at.% is one defect for each 100 of the crystal's atoms. At the Os site, a separate search in that small cell began with the guest in holes beside the empty site, or in the place of an unlike neighbour that had moved onto it. A few of its lowest new ends were further starts, and were ranked in the large cell too. One is taken if it's lower by about 0.02 eV or more. PBEsol, RPBE and LAK take the same structure, scaled to their own volume of the crystal. It's the cold, dilute limit, with no phonons, clusters or Kondo effect, and with no spin–orbit coupling unless that is named.", "our tests": "In our r²SCAN tests on about ten symmetric defects in six good metals, a denser mesh or a smearing of 0.04 eV changed the resistivity by at most 2%, and a cell of half the size by at most 4% (or 5% for one very weak scatterer). On 28 impurities' places, about twice as many fresh starts of the same kinds found nothing lower by more than about 0.01 eV, but other kinds of start often did. The functionals' spread is no bound on the error. Every guest between the sites also had a separate search, which began with it in a host atom's place. That found a lower form for about one in twelve, all in compounds, and their records give that form or tell of it. About half of all the guests between the sites also had a wider search in VASP, which led to a form lower than ours for about 4% of them, so some of the rest probably have one too. Where H, B, C, N, O, F, P, S, Cl or Ar stands for a host atom, it was also searched from farther off that site. That found a lower form or pair at about one site in five, as their records say. Other guests had that search only in a few roomy hosts. About 600 of the searched sites also had a wider search in VASP, which led to a still lower form or pair at about 4% of them, so some of the rest probably have one too.", "lab check": "This method passed its lab check on elemental metals. The main method differed from the measured residual resistivities of 67 solutes and vacancies, in 12 elemental metals, by 30% on average, where our limit for passing is 35%. The 6 vacancies were off by a factor of 1.6 on average (5 too high), and the 12 solutes in cobalt by a factor of 1.6 on average (11 too low). The worst was a magnetic solute, too low by a factor of 4.9 in r²SCAN, but within a quarter in three other functionals. The main method differed from 6 less certain values, among them Ru's only two, by a factor of 2.3 on average. We found no measurement for Rh, Ir or a compound.", "host": {"formula": "OsSi", "structure": "CsCl type", "space group": "Pm-3m (221)", "a, b and c in r²SCAN, Å": [2.936, 2.936, 2.936]}, "defects": [{"defect": "Cl between the sites", "the added resistivity in the dilute limit, in µΩ·cm per at.%, as a mean over directions": {"r²SCAN": 18.8, "PBEsol": 17.4, "RPBE": 17.6, "LAK": 20.2}, "the methods' range, as % of their mean": 15, "that resistivity from the small cell, in r²SCAN": {"relaxed": 10.8, "relaxed, with spin–orbit coupling": 18.2}, "the relaxed defect, in r²SCAN": {"nearest atoms' distances from it, Å (and those of their sites in the perfect crystal)": ["2 Si at 2.11 (1.47)", "4 Os at 2.42 (2.08)"], "largest move of a host atom, Å": 0.64, "swelling of the crystal at a fixed number of sites, Å³, from the stress": 27.4, "Bader charge, e": -1.12, "host atoms' median Bader charges, e": {"Si": 1.1, "Os": -1.11}}, "search": {"starts": 4, "of which ended in this form": 4}, "doubts": ["Some of these results are doubtful; see the notes after them."], "notes_on_the_results": {"doubts": ["The small cell's value is 43% lower, so the large one's may not have converged.", "Its r²SCAN energy of formation is about 0.7 eV lower than in the small cell, and so may not have converged.", "Spin–orbit coupling, which these values lack, raises the small cell's by 69%."]}}, {"defect": "Cl on the Si site", "the added resistivity in the dilute limit, in µΩ·cm per at.%, as a mean over directions": {"r²SCAN": 15.4, "PBEsol": 12.8, "RPBE": 12.6, "LAK": 17.0}, "the methods' range, as % of their mean": 30, "that resistivity from the small cell, in r²SCAN": {"relaxed": 12.5, "with the host's atoms left on their sites": 5.93, "relaxed, with spin–orbit coupling": 38.1}, "the relaxed defect, in r²SCAN": {"nearest atoms' distances from it, Å (and those of their sites in the perfect crystal)": ["8 Os at 2.63 (2.54)", "6 Si at 2.96 (2.94)"], "largest move of a host atom, Å": 0.09, "swelling of the crystal at a fixed number of sites, Å³, from the stress": 4.7, "Bader charge, e": -0.49, "host atoms' median Bader charges, e": {"Si": 1.1, "Os": -1.09}}, "search": {"starts": 2, "of which ended in this form": 2}, "doubts": ["Some of these results are doubtful; see the notes after them."], "notes_on_the_results": {"doubts": ["The small cell's value is 19% lower, so the large one's may not have converged.", "Spin–orbit coupling, which these values lack, raises the small cell's by 205%."]}}, {"defect": "Cl bound to a vacancy on the Os site", "the added resistivity in the dilute limit, in µΩ·cm per at.%, as a mean over directions": {"r²SCAN": 25.4, "PBEsol": 23.9, "RPBE": 22.3, "LAK": 28.1}, "the methods' range, as % of their mean": 23, "that resistivity from the small cell, in r²SCAN": {"relaxed": 29.0, "with the host's atoms left on their sites": 22.5, "relaxed, with spin–orbit coupling": 43.9}, "the relaxed defect, in r²SCAN": {"nearest atoms' distances from it, Å (and those of their sites in the perfect crystal)": ["1 Os at 2.34 (2.17)", "4 Si at 2.35 (2.19)"], "largest move of a host atom, Å": 0.18, "distance from the site's middle, Å": 0.77, "swelling of the crystal at a fixed number of sites, Å³, from the stress": 7.8, "Bader charge, e": -0.98, "host atoms' median Bader charges, e": {"Si": 1.09, "Os": -1.09}}, "search": {"starts": 3, "of which ended in this form": 2, "next lowest ends, in r²SCAN": [{"eV higher, in the large cell": 0.04, "nearest atoms": {"Si": 6, "Os": 2}, "shortest distance, Å": 2.23}]}, "doubts": ["Some of these results are doubtful; see the notes after them."], "notes_on_the_results": {"doubts": ["Spin–orbit coupling, which these values lack, raises the small cell's by 51%."]}}], "where it sits": {"about": "Each place's energy over the lowest one's, in eV, with any host atom that it replaces returned to the crystal. Vibrations are left out, and this doesn't say how much dissolves. The energies depend on the host's chemical potentials, and are given at the two outer bounds, where one of its own point defects costs nothing. A compound that forms a second phase first can stop an eV or more short of either. A functional is left out if those defects lack it, or if in it they would form by themselves. A place that is lowest at both bounds is lowest at any composition, and otherwise these don't settle it. The host's own defects that set the bounds are from separate runs, with a smearing of 0.03 eV. From the small cell to the large one, the difference between the host's two chemical potentials moves in r²SCAN by about 0.9 eV at the bound that is rich in Os and 0.4 eV at the bound that is rich in Si, so these energies may not have converged.", "at the bound that is rich in Os": {"between the sites": {"r²SCAN": 5.35, "PBEsol": 5.85, "RPBE": 5.19}, "on the Si site": {"r²SCAN": 0.0, "PBEsol": 0.0, "RPBE": 0.0}, "bound to a vacancy on the Os site": {"r²SCAN": 1.54, "PBEsol": 2.48, "RPBE": 1.9}}, "at the bound that is rich in Si": {"between the sites": {"r²SCAN": 5.41, "PBEsol": 5.56, "RPBE": 5.1}, "on the Si site": {"r²SCAN": 1.66, "PBEsol": 1.89, "RPBE": 1.72}, "bound to a vacancy on the Os site": {"r²SCAN": 0.0, "PBEsol": 0.0, "RPBE": 0.0}}, "halfway between those": {"between the sites": {"r²SCAN": 4.61, "PBEsol": 4.76, "RPBE": 4.28}, "on the Si site": {"r²SCAN": 0.06, "PBEsol": 0.0, "RPBE": 0.0}, "bound to a vacancy on the Os site": {"r²SCAN": 0.0, "PBEsol": 0.29, "RPBE": 0.09}}}, "series": ["The resistivity of Cl between the sites in conductors for wiring", "The resistivity of foreign atoms between the sites of OsSi (CsCl type)", "The resistivity of Cl in place of an atom in conductors for wiring", "The resistivity of foreign atoms on the Si site of OsSi (CsCl type)", "The resistivity of foreign atoms on the Os site of OsSi (CsCl type)"], "structures, in r²SCAN": {"crystal": {"primitive vectors, Å": [[2.936, 0.0, 0.0], [0.0, 2.936, 0.0], [0.0, 0.0, 2.936]], "atoms, Å": ["Si 0 0 0", "Os 1.468 1.468 1.468"], "supercell, in primitive vectors": [[3, 3, 3], [-3, 3, -3], [-3, 3, 3]]}, "Cl between the sites": {"place in the crystal, Å": [0.0, 0.0, 1.468], "nearest atoms, from there": ["Cl 0 0 0", "Si 0 0 2.111", "Si 0 0 -2.111", "Os -1.709 -1.709 0", "Os 1.709 1.709 0", "Os 1.709 -1.709 0", "Os -1.709 1.709 0", "Si 2.962 0 1.407", "Si 2.962 0 -1.407", "Si -2.962 0 1.407", "Si 0 2.962 -1.407", "Si 0 2.962 1.407", "Si 0 -2.962 -1.407", "Si 0 -2.962 1.407", "Si -2.962 0 -1.407", "Os 1.523 1.523 2.931", "Os 1.523 1.523 -2.931", "Os -1.523 -1.523 2.931", "Os -1.523 1.523 2.931", "Os 1.523 -1.523 2.931", "Os 1.523 -1.523 -2.931", "Os -1.523 -1.523 -2.931", "Os -1.523 1.523 -2.931"]}, "Cl on the Si site": {"place in the crystal, Å": [0.0, 0.0, 0.0], "nearest atoms, from there": ["Cl 0 0 0", "Os 1.518 1.518 -1.518", "Os -1.518 -1.518 1.518", "Os 1.518 1.518 1.518", "Os 1.518 -1.518 1.518", "Os 1.518 -1.518 -1.518", "Os -1.518 -1.518 -1.518", "Os -1.518 1.518 -1.518", "Os -1.518 1.518 1.518", "Si 0 0 2.958", "Si 0 0 -2.958", "Si 2.958 0 0", "Si 0 2.958 0", "Si 0 -2.958 0", "Si -2.958 0 0", "Si 2.941 -2.941 0", "Si 0 2.941 -2.941", "Si 2.941 0 2.941", "Si 2.941 0 -2.941", "Si 2.941 2.941 0", "Si -2.941 2.941 0", "Si -2.941 -2.941 0", "Si -2.941 0 2.941", "Si 0 2.941 2.941", "Si 0 -2.941 2.941", "Si 0 -2.941 -2.941", "Si -2.941 0 -2.941"]}, "Cl bound to a vacancy on the Os site": {"place in the crystal, Å": [1.468, 1.468, 1.468], "nearest atoms, from there": ["Cl 0 0.769 0", "Si -1.425 -1.428 1.425", "Si 1.425 -1.428 1.425", "Si 1.425 -1.428 -1.425", "Si -1.425 -1.428 -1.425", "Si 1.582 1.473 -1.582", "Si -1.582 1.473 -1.582", "Si -1.582 1.473 1.582", "Si 1.582 1.473 1.582", "Os 0 -2.89 0", "Os 0 -0.052 3.011", "Os 0 -0.052 -3.011", "Os 3.011 -0.052 0", "Os -3.011 -0.052 0", "Os 0 3.112 0", "Os 0 2.931 -2.937", "Os 2.937 2.931 0", "Os -2.937 2.931 0", "Os 0 2.931 2.937", "Os 2.947 -2.961 0", "Os -2.947 -2.961 0", "Os 0 -2.961 2.947", "Os 0 -2.961 -2.947", "Os 2.96 0.005 2.96", "Os 2.96 0.005 -2.96", "Os -2.96 0.005 2.96", "Os -2.96 0.005 -2.96"]}}, "run_times": ["r²SCAN relaxation of the perfect crystal in our DFT code (2 atoms): 9 s on 8 vCPUs (AMD EPYC).", "r²SCAN relaxations from several starts, without symmetry, in our DFT code, 4 runs (64 to 65 atoms): 382 to 4,061 s each on 16 vCPUs (AMD EPYC, Intel Xeon, Intel Xeon Platinum 8488C).", "r²SCAN search for lower electronic states in our DFT code, 3 runs (64 to 65 atoms): 457 to 1,247 s each on 16 vCPUs (Intel Xeon, Intel Xeon 6975P-C, Intel Xeon Platinum 8488C).", "PBEsol stresses of the perfect crystal, for its volume, in our DFT code (2 atoms): 15 s on 8 vCPUs (AMD EPYC).", "PBEsol search for lower electronic states in our DFT code, 3 runs (64 to 65 atoms): 108 to 629 s each on 16 vCPUs (AMD EPYC 9755, Intel Xeon 6975P-C).", "RPBE stresses of the perfect crystal, for its volume, in our DFT code (2 atoms): 14 s on 8 vCPUs (AMD EPYC).", "RPBE search for lower electronic states in our DFT code, 3 runs (64 to 65 atoms): 226 to 385 s each on 16 vCPUs (AMD EPYC 9755, Intel Xeon).", "r²SCAN relaxation in our DFT code, 4 runs (216 to 217 atoms): 134 to 611 s each on 16 vCPUs (AMD EPYC, Intel Xeon).", "r²SCAN residual resistivity in our DFT code, 8 runs (64 to 217 atoms): 45 to 523 s each on 16 vCPUs (AMD EPYC, AMD EPYC 9755, Intel Xeon).", "PBEsol residual resistivity in our DFT code, 3 runs (216 to 217 atoms): 185 to 563 s each on 16 vCPUs (AMD EPYC 9755, AMD EPYC 9R45, Intel Xeon).", "RPBE residual resistivity in our DFT code, 3 runs (216 to 217 atoms): 351 to 464 s each on 16 vCPUs (Intel Xeon 6975P-C).", "LAK stresses of the perfect crystal, for its volume, in our DFT code (2 atoms): 14 s on 8 vCPUs (AMD EPYC).", "LAK residual resistivity in our DFT code, 3 runs (216 to 217 atoms): 416 to 622 s each on 16 vCPUs (AMD EPYC 9755, Intel Xeon, Intel Xeon 6975P-C).", "r²SCAN+SOC residual resistivity in our DFT code, 3 runs (64 to 65 atoms): 308 to 651 s each on 16 vCPUs (AMD EPYC).", "r²SCAN single point on the perfect supercell in our DFT code, 2 runs (64 to 216 atoms): 14 to 44 s each on 16 vCPUs (AMD EPYC, Intel Xeon 6975P-C).", "PBEsol single point on the perfect supercell in our DFT code (216 atoms): 27 s on 16 vCPUs (AMD EPYC).", "RPBE single point on the perfect supercell in our DFT code (216 atoms): 22 s on 16 vCPUs (AMD EPYC 9R45).", "r²SCAN stresses of the perfect crystal, for its volume, in our DFT code (2 atoms): 15 s on 8 vCPUs (AMD EPYC)."]}